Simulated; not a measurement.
{"formula": "HfTi5N5", "space_group": "C2/m", "property": "pair of antisites", "of": {"defect": "Hf and Ti on each other's sites", "charge": 0}, "method": {"name": "r²SCAN supercell, relaxed in a fixed cell", "program": "dft", "known_error": "It wasn't checked against measurement; in our tests larger cells changed it by up to 0.52 eV, and may change it by more where the two atoms aren't neighbours or leave their sites."}, "notes": ["Two nearby atoms of unlike elements, from among Hf and Ti, were exchanged in a supercell of 88 atoms that repeats every 9.6 Å, and all atoms were relaxed in the fixed cell.", "An element's sites are numbered in the order in which the structure lists them.", "The values leave out spin–orbit coupling."], "structure": {"cell": {"a": 9.59, "b": 4.314, "c": 6.043, "beta": 108.58}, "sites": [["Hf", "2a", 0, 0, 0], ["Ti", "2c", 0, 0, 0.5], ["Ti", "4i", 0.3232, 0, 0.6661], ["Ti", "4i", 0.3276, 0, 0.1605], ["N", "2b", 0, 0.5, 0], ["N", "4i", 0.1683, 0, 0.8297], ["N", "4i", 0.1685, 0, 0.3399]], "relaxed_in": "r²SCAN", "starting_structure": "a calculated one from the Alexandria database"}, "values": {"energy_to_exchange_two_nearby_atoms_eV": 0.13}, "ground_state": {"method": "r²SCAN", "program": "dft", "energy_above_hull_meV_per_atom": 36, "magnetic_order": "none"}, "notes_on_the_results": {"notes": ["The cheapest pair is Hf–Ti2 (3.07 Å), whose exchange takes 0.13 eV.", "The mean distance to the atoms that were nearest to each site goes from 2.17 to 2.13 Å with Ti on Hf's site (6 N) and from 2.12 to 2.17 Å with Hf on Ti2's site (5 N).", "A learned potential (PET-OMat) gave DFT its first guesses, and found no other low minimum by pushing the atoms around this pair, leaving aside any in which it goes back. Also relaxed: Hf–Ti1 (3.02 Å), at the same energy; Hf–Ti3 (3.06 Å), 0.04 eV higher; Hf–Ti3 (2.98 Å), 0.06 eV higher."]}, "run_times": {"this_property": ["The learned potential PET-OMat, relaxations of a supercell with an antisite pair (88 atoms, 4 defect positions): 30 s on 16 vCPUs (AMD EPYC).", "r²SCAN relaxation in a fixed cell, 4 runs (88 atoms, 3×3×3 k-mesh): from 6 s (4 steps) to 10 s (spin-polarised, 2 steps) on one H100 GPU, summing to 28 s.", "r²SCAN relaxation in a fixed cell, 4 runs (88 atoms, 3×3×3 k-mesh): from 82 s (4 steps) to 2.9 min (spin-polarised, 2 steps) on 16 vCPUs, summing to 8.4 min.", "r²SCAN single point, 5 runs: from 24 s (11 atoms, 216 k-points) to 49 min (88 atoms, 3×3×3 k-mesh, spin-polarised) on 4 vCPUs (Intel Xeon), summing to 99 min.", "r²SCAN single point, 4 runs (88 atoms, spin-polarised): from 16 s (3×3×3 k-mesh) to 32 s (160 k-points) on one H100 GPU, summing to 92 s.", "r²SCAN single point, 4 runs (88 atoms): from 3.9 min (160 k-points) to 15 min (3×3×3 k-mesh, spin-polarised) on 16 vCPUs, summing to 42 min.", "r²SCAN single point (88 atoms, 160 k-points, spin-polarised): 9.2 min on 32 vCPUs (AMD EPYC).", "Together these used 25 vCPU-hours and 2.0 min of an H100.", "Its runs, timed or not, include those on the perfect crystal."]}}